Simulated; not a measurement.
{"formula": "Sc2ON", "space_group": "C2/c", "property": "relaxed structure and formation energy", "method": {"name": "r²SCAN", "program": "dft", "known_error": "On compounds other than oxides and halides in our tests, it missed measured formation enthalpies by 0.06 eV per atom and volumes by 1.6% on average. Its competing phases and elements may have used any of our builds. Put on one zero, their energies agreed within 0.13 meV per atom in nine of ten, but about one magnetic run in fifty ended in another state."}, "notes": ["A learned potential took the relaxation's first steps, and DFT finished it. No distortion of lower symmetry was looked for, except any that an order of spins or orbitals brings, so the crystal may be unstable against one.", "The hull is built from a list of measured and predicted phases of these elements, in the same method. Most of those were relaxed by a learned potential and then loosely by DFT, which in a few left the potential's cell as it was.", "In our tests the cohesive energies of 22 transition metals missed by 0.4 eV per atom on average, and a compound carries its elements' errors in proportion.", "The states at the Fermi level are averaged over about 0.1 eV.", "A label such as Sc1 counts that element's sites, in the structure's order.", "The formation energy is relative to hcp Sc (ferromagnetic in r²SCAN, unlike the real metal; the moments lower that metal by about 40 meV per Sc atom), O₂ molecules and N₂ molecules."], "structure": {"cell": {"a": 6.32, "b": 12.624, "c": 5.473, "beta": 125.14}, "sites": [["Sc", "8f", 0.2375, 0.0625, 0.2398], ["Sc", "8f", 0.2446, 0.1876, 0.7394], ["O", "4e", 0, 0.4378, 0.25], ["O", "4e", 0, 0.6872, 0.25], ["N", "4e", 0, 0.188, 0.25], ["N", "4e", 0, 0.9371, 0.25]], "relaxed_in": "r²SCAN", "before_relaxation": {"source": "a calculated one from the Alexandria database", "space_group": "C2/c", "cell": {"a": 6.355, "b": 12.711, "c": 5.504, "beta": 125.09}, "sites": [["Sc", "8f", 0.2366, 0.0625, 0.2388], ["Sc", "8f", 0.2441, 0.1875, 0.7381], ["O", "4e", 0, 0.4377, 0.25], ["O", "4e", 0, 0.6873, 0.25], ["N", "4e", 0, 0.1879, 0.25], ["N", "4e", 0, 0.9372, 0.25]]}}, "values": {"formation_energy_eV_per_atom": -2.765, "energy_above_hull_meV_per_atom": 0, "cohesive_energy_eV_per_atom": 6.69, "band_gap_eV": 0.0, "states_at_fermi_level_per_eV_per_atom": 0.25, "unenhanced_sommerfeld_coefficient_mJ_per_K2_per_mol_of_atoms": 0.59, "density_g_per_cm3": 4.46, "volume_Å3_per_atom": 11.16, "magnetic_order": "none", "dimensions_of_bonding": 3, "is_polar": false, "nearest_neighbours_Å": {"Sc–N": 2.19, "Sc–O": 2.24}, "neighbours": {"Sc1": "3 N (1 at 2.19 and 2 at 2.20 Å) and 3 O (2 at 2.26 and 1 at 2.28 Å) [ScN₃O₃ octahedron]", "Sc2": "3 N (1 at 2.19 and 2 at 2.23 Å) and 3 O (2 at 2.24 and 1 at 2.29 Å) [ScN₃O₃ octahedron]", "O1": "6 Sc (2 at 2.24, 2 at 2.26 and 2 at 2.28 Å)", "O2": "6 Sc (2 at 2.24, 2 at 2.26 and 2 at 2.29 Å)", "N1": "6 Sc (2 at 2.19, 2 at 2.20 and 2 at 2.23 Å)", "N2": "6 Sc (2 at 2.19, 2 at 2.20 and 2 at 2.23 Å)"}, "shortest_distances_of_other_pairs_Å": {"Sc–Sc": 3.05}, "lowest_mixture_of_other_formulas": [{"formula": "Sc8O3N5", "space_group": "R-3m", "share_of_atoms": 0.8, "formation_energy_eV_per_atom": -2.645, "structure_is_by_analogy": true}, {"formula": "Sc2O3", "space_group": "Ia-3", "share_of_atoms": 0.167, "formation_energy_eV_per_atom": -3.857, "structure_is_from": "the Materials Project"}, {"formula": "Sc", "share_of_atoms": 0.033}], "energy_above_that_mixture_meV_per_atom": -5}, "notes_on_the_results": {"notes": ["Through its 3 O and 3 N, each Sc shares edges with 12 Sc, and corners with 6 Sc (Sc–N/O–Sc 177 to 180°).", "Another structure of this formula, one built by analogy with a form of Sc₂CO, in space group R-3m, lies 2 meV per atom below the crystal, which counts as a tie, and has nearly the same volume.", "The relaxed crystal is itself among the listed phases, one from Alexandria.", "No lower state came from starting with parallel spins.", "Its electrons could fill whole bands, but these overlap the next by at least 1.63 eV."]}, "run_times": {"relaxation_and_ground_state": ["The learned potential PET-MAD, first guess at the structure, which DFT may not use (16 atoms): 21 s on 4 vCPUs (AMD EPYC).", "r²SCAN single point, 2 runs (16 atoms): 14 s (189 k-points, light settings) and 19 s (63 k-points, spin-polarised) on 4 vCPUs (AMD EPYC).", "r²SCAN single point, 3 runs (16 atoms): from 11 s (189 k-points, spin-polarised, light settings) to 16 s (480 k-points) on 16 vCPUs (AMD EPYC), summing to 38 s.", "r²SCAN relaxation, 2 runs (16 atoms): 14 s (245 k-points, 5 steps) and 21 s (480 k-points, 4 steps) on 16 vCPUs.", "r²SCAN single point with band energies (16 atoms, 245 k-points, bands at 356 k-points): 18 s on 16 vCPUs (AMD EPYC).", "Together these used 28 vCPU-minutes."]}}